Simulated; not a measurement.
{"formula": "CsDyZnSe3", "space_group": "Cmcm", "property": "quasiparticle band gap", "method": {"name": "G₀W₀ from r²SCAN, without phonons or spin–orbit coupling", "program": "our DFT code", "known_error": "In our tests on six semiconductors with 4f electrons in the core, G₀W₀ from r²SCAN missed the measured optical gap by up to 0.5 eV, either way."}, "notes": ["The 4f electrons of Dy are held in the core, so this is the gap between the other bands, and any 4f level inside it is missed. There is no harder PAW file with that core, so every run has the usual one for Dy.", "Excitons absorb light below this gap: by some tens of meV in a covalent semiconductor, by up to several tenths of an eV in an oxide, and by 1 to 4 eV where molecular ions or separate groups, such as NO₂⁻ or VO₄³⁻, hold them.", "Our DFT code gives the quasiparticle levels, and our own scripts extrapolate them in plane waves and k-points and interpolate them onto a denser mesh of k-points.", "Coordinates of k are in the reciprocal axes of the conventional cell.", "The remaining notes are on the crystal's structure and ground state.", "Dy is calculated as trivalent, with its 4f electrons held in the core, so their moment and levels are left out. Its PAW file is pslibrary's, regenerated with an added f projector that was set by agreement with VASP."], "caution": "Some of these results are doubtful; see the notes after them.", "structure": {"cell": {"a": 4.119, "b": 15.79, "c": 10.877}, "sites": [["Cs", "4c", 0, 0.259, 0.25], ["Dy", "4a", 0, 0, 0], ["Zn", "4c", 0, 0.5407, 0.25], ["Se", "4c", 0, 0.9459, 0.25], ["Se", "8f", 0, 0.3809, 0.5582]], "relaxed_in": "r²SCAN+rVV10", "starting_structure": "a measured one from the Crystallography Open Database"}, "values": {"band_gap_eV": 3.8, "gap_type": "indirect, but nearly direct", "valence_top_at": "Γ", "conduction_bottom_at": "zone-boundary point k = (0, 1, 0)", "least_direct_gap_eV": 3.81, "least_direct_gap_at": "Γ", "numerical_error_eV": 0.06, "quasiparticle_weight_at_valence_top": 0.79, "quasiparticle_weight_at_conduction_bottom": 0.81, "gap_between_the_same_states_in_r²SCAN_eV": 2.56, "gap_between_the_same_states_with_bare_exchange_eV": 9.0}, "ground_state": {"method": "r²SCAN+rVV10", "program": "our DFT code", "energy_above_hull_meV_per_atom": 0, "band_gap_eV": 2.52, "magnetic_order_without_4f_moments": "none"}, "notes_on_the_results": {"notes": ["G₀W₀ starts from r²SCAN without rVV10, whose gap on this structure is 2.56 eV.", "Other k-points, in another valley or along a flat band, lie so near an edge in energy that whether the gap is direct is too close to tell. Taken at face value, the conduction band is 0.01 eV higher at Γ than at the zone-boundary point k = (0, 1, 0).", "On 24 k-points, with the screening and the empty bands cut off at 100 eV, G₀W₀'s gap is an unconverged 3.54 eV. Extrapolating the mesh, from 10 and 24 points, changes that by +0.02 eV. Extrapolating the basis, by runs with harder PAW files and cutoffs of up to 260 eV on a coarser mesh, and by a remainder that is fitted to higher cutoffs in small cells, changes it by +0.25 eV. The numerical error is about ±0.06 eV, mostly from the basis."]}, "run_times": {"this_property": ["Our DFT code, G₀W₀@r²SCAN quasiparticle energies with their ground state, 3 runs (12 atoms): from 49 s (4 k-points, 883 bands, 100 eV screening cutoff) to 2.2 min (4 k-points, 952 bands, 105 eV screening cutoff) on 4 vCPUs (Intel Xeon), summing to 4.7 min.", "Our DFT code, G₀W₀@r²SCAN quasiparticle energies with their ground state, 2 runs (12 atoms): 58 s (24 k-points, 883 bands, 100 eV screening cutoff) and 1.8 min (4 k-points, 1,790 bands, 165 eV screening cutoff) on 16 vCPUs (Intel Xeon).", "Our DFT code, G₀W₀@r²SCAN quasiparticle energies with their ground state (12 atoms, 4 k-points, 3,455 bands, 260 eV screening cutoff): 2.2 min on 60 vCPUs (Intel Xeon).", "Our DFT code, r²SCAN+rVV10 single point with band energies (12 atoms, 48 k-points, bands at 10 k-points): 21 s on 4 vCPUs (Intel Xeon).", "Together these used 3.3 vCPU-hours."]}}